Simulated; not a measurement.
{"material": "amorphous SiO₂/largely crystalline HfO₂ with an oxide layer of Ge", "family": "dipole layers between amorphous silica and largely crystalline hafnia", "design": {"dopant": "Ge", "codopant": null, "share": 50}, "added_cations_1e14_per_cm2": {"Ge": 7.26}, "method": "Learned potentials made this structure. NEP89 quenched the two films, and PET-MAD relaxed them, and then, with every mass set to 25 u, melted the middle of the stack at 5000 K, held it at 3200 K for 4.5 ps, cooled it to 1400 K in 9 ps and then to 100 K, and relaxed it. r²SCAN at 500 eV (PAW, Γ point, dipole correction) then relaxed it for up to 12 steps, towards 0.12 eV/Å. Atoms tagged 0 stayed where the potentials put them, and those tagged 2 moved as one body. The undoped stacks' and crystalline oxides' values were calculated beforehand in the DFT code, with the same PAW files. A threshold shift is the vacuum step of a blank, which is the same stack with a layer of HfO₂, less this stack's.", "check_against_measurements": "This method missed its check: for six elements, differences between mean shifts were 0.32 V off, where 0.25 was allowed and predicting no change gives 0.44. That supports a large change's direction, and not its size. The other quantities are unchecked. No measured shift was compared for Ge.", "limits": "There is no silicon channel, gate metal or fixed charge, and the layer was put at the interface by hand. The potentials have no explicit long-range electrostatics. PET-MAD's energies favour large dipoles more than r²SCAN's do, so it probably exaggerates differences between layers. The slab's free faces can set its gap. The melt's height is fixed by an assumed volume for each oxide, which the added thickness mostly repeats.", "note": "This is one small glass. Its step scatters from glass to glass by 0.6 to 1.2 V, depending on the layer, so only the mean of many is a prediction. A state's shares are as the DFT code divides it among the atoms, and another division would give other shares.", "zero_of_the_shifts": "The blank only adds HfO₂ to HfO₂, which should shift nothing, yet its vacuum step lies 0.26 ± 0.05 V from that of the stack with no layer, for an unknown cause. So the zero of these shifts is unsure by about that much, and those from the blank were mostly more negative than the measured ones.", "threshold_shift_of_all_cells_V": {"mean": 0.011, "standard_error": 0.078, "cells": 122, "mean_from_the_stack_with_no_layer": 0.277}, "r2SCAN": {"vacuum_step_hafnia_less_silica_eV": -1.784, "slab_gap_eV": 4.401, "highest_filled_state_shares": {"Si": 0.0, "O": 0.93, "Hf": 0.06, "Ge": 0.01}, "lowest_empty_state_shares": {"Si": 0.0, "O": 0.4, "Hf": 0.58, "Ge": 0.02}, "threshold_shift_V": 0.517, "largest_force_left_eV_per_angstrom": 0.092, "dopants": {"Ge": {"effective_coordination_number": 4.07, "oxygen_bond_angstrom": 1.758, "share_of_its_oxygens_on_Si": 0.32, "share_of_its_oxygens_on_Hf": 0.68}}, "Si_O_Si_bridges": 43, "oxygens_on_one_Si": 10, "O_O_bonds": 0}, "structure_from_the_learned_potentials": {"cell_angstrom": [10.5, 10.5, 29.0], "elements": "Si O Si O O O O O O Si O O Si O O O Si O O O Si O O O Si O O O O O Si O Si Si Si Si Si Si O O O O O Si Si O O O Si O O Si O Si Si O O Si O Si O O O O Si O O O O O Si O O O O Hf O O O O Hf O O Hf O Hf Hf O O O O O Hf O Hf O Hf O Hf Hf Hf O Hf O Hf O Hf O Hf O O Hf O O Hf O Hf O O O O O O Hf Hf Hf Hf O O O O Hf O O O O O O O O O Hf O O O O Ge O Ge O O O Ge O O O O Ge Ge O O O Ge O Ge O Ge O", "tags": "110101100111101110000000111110101111000111001001001010011001101110010001122221121222121211112112111212122211222112112211121112211222222211112212111111111111111111111111", "positions_angstrom": [[8.54, 5.324, 13.67], [8.607, 3.76, 13.251], [9.562, 9.841, 6.497], [0.519, 8.132, 11.874], [8.583, 8.67, 5.889], [0.472, 3.202, 12.348], [2.228, 1.337, 11.693], [3.155, 3.699, 8.052], [9.185, 4.072, 5.793], [3.493, 5.221, 11.36], [3.503, 0.448, 9.62], [9.292, 3.383, 17.238], [7.858, 8.37, 9.678], [2.905, 9.26, 7.785], [3.324, 8.503, 10.468], [6.532, 3.454, 10.251], [2.738, 9.548, 9.356], [1.441, 1.63, 7.488], [7.373, 2.01, 5.972], [2.531, 6.176, 7.502], [7.741, 3.559, 6.424], [5.068, 5.57, 7.782], [2.299, 7.861, 5.562], [6.284, 1.317, 8.244], [3.71, 0.93, 11.152], [1.09, 2.791, 9.717], [9.478, 8.35, 9.671], [4.993, 4.831, 11.793], [7.412, 9.788, 10.428], [8.574, 0.166, 7.514], [8.322, 0.491, 11.115], [7.752, 3.458, 8.079], [3.98, 8.721, 11.948], [7.154, 2.437, 9.161], [5.615, 3.371, 11.572], [7.656, 2.469, 13.477], [7.122, 0.737, 6.987], [2.515, 6.272, 5.885], [0.587, 4.054, 7.508], [4.435, 10.27, 12.007], [4.659, 2.179, 11.143], [3.484, 5.771, 9.85], [2.121, 0.061, 5.584], [1.067, 1.28, 5.919], [10.491, 7.481, 13.266], [4.037, 5.784, 5.408], [10.129, 0.573, 5.585], [1.183, 9.646, 9.732], [3.575, 5.255, 8.337], [0.416, 9.106, 7.009], [6.204, 2.969, 13.014], [7.108, 8.424, 6.588], [9.711, 6.107, 12.877], [5.492, 5.781, 6.222], [1.964, 9.177, 6.459], [9.797, 10.389, 11.333], [5.067, 7.545, 12.06], [1.657, 3.068, 8.224], [7.347, 8.009, 8.148], [1.57, 2.763, 11.252], [7.391, 7.226, 10.739], [6.373, 9.893, 6.429], [3.125, 8.581, 13.328], [2.718, 3.847, 11.292], [0.017, 9.1, 10.668], [0.985, 2.749, 5.21], [1.237, 5.369, 5.337], [8.295, 1.67, 10.016], [6.233, 7.219, 5.956], [6.572, 4.59, 5.896], [0.334, 4.105, 5.907], [7.045, 8.884, 13.324], [2.575, 3.183, 19.41], [2.284, 8.171, 21.97], [0.521, 3.237, 23.785], [4.033, 7.057, 22.256], [5.778, 5.65, 21.77], [9.573, 8.507, 14.064], [5.797, 1.843, 17.717], [7.537, 0.43, 23.721], [6.164, 0.54, 19.444], [4.029, 3.241, 23.783], [0.527, 0.428, 23.727], [4.027, 1.806, 22.258], [7.417, 8.005, 16.063], [0.533, 7.054, 22.263], [9.159, 5.948, 19.462], [7.525, 3.24, 23.78], [3.475, 6.032, 15.275], [0.646, 6.893, 20.039], [10.326, 6.009, 17.652], [7.128, 6.024, 13.302], [9.275, 4.39, 23.358], [3.874, 6.207, 19.992], [5.986, 5.7, 19.58], [2.271, 0.394, 21.773], [9.301, 10.336, 19.76], [10.23, 1.858, 14.551], [9.15, 2.931, 19.308], [2.275, 4.389, 23.358], [1.78, 1.179, 18.708], [5.777, 2.922, 21.963], [7.276, 8.084, 18.013], [4.025, 5.681, 23.724], [0.523, 1.804, 22.256], [4.039, 8.489, 23.784], [3.668, 6.986, 17.214], [3.25, 2.364, 17.201], [5.778, 4.391, 23.352], [7.532, 8.49, 23.782], [5.783, 8.174, 21.961], [3.102, 3.99, 15.891], [7.665, 6.105, 18.052], [9.276, 5.65, 21.777], [4.38, 10.235, 16.686], [4.459, 1.601, 19.969], [9.286, 9.642, 23.354], [9.286, 8.172, 21.969], [5.206, 4.176, 18.692], [0.717, 1.177, 17.13], [5.076, 3.795, 15.74], [0.538, 8.486, 23.79], [0.81, 4.294, 15.446], [2.118, 5.132, 19.62], [9.412, 1.418, 16.291], [7.528, 1.806, 22.252], [5.786, 9.639, 23.353], [7.514, 7.021, 20.228], [0.155, 1.646, 20.046], [5.78, 0.397, 21.77], [7.524, 5.682, 23.73], [7.533, 7.057, 22.257], [4.029, 0.43, 23.726], [2.274, 2.918, 21.973], [9.281, 0.396, 21.766], [2.269, 5.646, 21.774], [7.873, 4.365, 19.802], [5.083, 0.909, 15.24], [9.412, 8.372, 18.623], [7.457, 9.53, 19.748], [0.527, 5.679, 23.735], [2.284, 9.639, 23.358], [7.642, 1.684, 20.188], [9.275, 2.924, 21.964], [0.084, 4.349, 19.658], [7.96, 1.149, 12.584], [0.852, 3.035, 14.05], [2.031, 7.854, 17.819], [6.758, 7.439, 12.355], [2.743, 6.083, 12.466], [5.408, 7.17, 18.198], [3.966, 8.503, 15.984], [8.055, 8.946, 14.77], [1.116, 7.099, 14.373], [8.744, 5.425, 15.273], [5.922, 9.757, 17.824], [2.567, 2.939, 14.297], [5.873, 2.279, 15.92], [0.691, 8.182, 18.79], [8.428, 10.394, 15.617], [3.187, 10.414, 18.22], [2.715, 5.169, 17.621], [2.788, 6.991, 13.952], [0.795, 9.816, 19.432], [9.91, 4.884, 16.435], [7.514, 2.32, 15.152], [4.246, 2.78, 18.641], [8.804, 0.996, 18.228]]}, "structure_after_r2SCAN": {"cell_angstrom": [10.5, 10.5, 29.0], "elements": "Si O Si O O O O O O Si O O Si O O O Si O O O Si O O O Si O O O O O Si O Si Si Si Si Si Si O O O O O Si Si O O O Si O O Si O Si Si O O Si O Si O O O O Si O O O O O Si O O O O Hf O O O O Hf O O Hf O Hf Hf O O O O O Hf O Hf O Hf O Hf Hf Hf O Hf O Hf O Hf O Hf O O Hf O O Hf O Hf O O O O O O Hf Hf Hf Hf O O O O Hf O O O O O O O O O Hf O O O O Ge O Ge O O O Ge O O O O Ge Ge O O O Ge O Ge O Ge O", "tags": "110101100111101110000000111110101111000111001001001010011001101110010001122221121222121211112112111212122211222112112211121112211222222211112212111111111111111111111111", "positions_angstrom": [[8.457, 5.12, 13.568], [8.439, 3.533, 13.216], [9.562, 9.841, 6.497], [0.42, 7.992, 11.872], [8.583, 8.67, 5.889], [0.23, 2.914, 12.22], [2.219, 1.312, 11.644], [3.155, 3.699, 8.052], [9.185, 4.072, 5.793], [3.422, 5.23, 11.436], [3.445, 0.434, 9.545], [8.983, 2.979, 17.079], [7.887, 8.28, 9.645], [2.905, 9.26, 7.785], [3.221, 8.505, 10.472], [6.617, 3.37, 10.306], [2.67, 9.538, 9.347], [1.441, 1.63, 7.488], [7.373, 2.01, 5.972], [2.531, 6.176, 7.502], [7.741, 3.559, 6.424], [5.068, 5.57, 7.782], [2.299, 7.861, 5.562], [6.284, 1.317, 8.244], [3.683, 0.932, 11.056], [1.174, 2.866, 9.734], [9.498, 8.296, 9.621], [4.952, 4.795, 11.709], [7.377, 9.667, 10.378], [8.574, 0.166, 7.514], [8.269, 0.374, 11.058], [7.752, 3.458, 8.079], [3.992, 8.722, 11.898], [7.199, 2.399, 9.156], [5.537, 3.329, 11.489], [7.438, 2.268, 13.401], [7.122, 0.737, 6.987], [2.515, 6.272, 5.885], [0.587, 4.054, 7.508], [4.457, 10.29, 11.889], [4.495, 2.279, 10.905], [3.357, 5.653, 9.876], [2.121, 0.061, 5.584], [1.067, 1.28, 5.919], [10.476, 7.272, 13.264], [4.037, 5.784, 5.408], [10.129, 0.573, 5.585], [1.125, 9.649, 9.758], [3.575, 5.255, 8.337], [0.416, 9.106, 7.009], [5.996, 2.805, 12.942], [7.108, 8.424, 6.588], [9.754, 5.839, 12.914], [5.492, 5.781, 6.222], [1.964, 9.177, 6.459], [9.72, 10.262, 11.383], [5.079, 7.54, 11.759], [1.657, 3.068, 8.224], [7.347, 8.009, 8.148], [1.537, 2.742, 11.284], [7.484, 7.056, 10.63], [6.373, 9.893, 6.429], [3.289, 8.6, 13.36], [2.511, 3.938, 11.672], [-0.012, 9.016, 10.684], [0.985, 2.749, 5.21], [1.237, 5.369, 5.337], [8.329, 1.554, 9.956], [6.233, 7.219, 5.956], [6.572, 4.59, 5.896], [0.334, 4.105, 5.907], [7.0, 8.693, 13.143], [2.12, 2.637, 19.181], [1.837, 7.674, 21.712], [0.074, 2.741, 23.528], [3.586, 6.56, 21.999], [5.332, 5.154, 21.513], [9.456, 8.168, 14.119], [5.504, 1.427, 17.55], [7.09, -0.066, 23.464], [5.727, 0.05, 19.146], [3.582, 2.745, 23.526], [0.081, -0.068, 23.47], [3.58, 1.309, 22.001], [7.077, 7.568, 15.806], [0.086, 6.558, 22.006], [8.743, 5.465, 19.266], [7.078, 2.743, 23.523], [3.208, 5.55, 15.244], [0.197, 6.434, 19.827], [10.046, 5.553, 17.558], [7.098, 5.857, 13.112], [8.829, 3.893, 23.101], [3.337, 5.812, 19.572], [5.646, 5.194, 19.303], [1.825, -0.103, 21.516], [8.9, 9.838, 19.505], [9.86, 1.447, 14.358], [8.719, 2.43, 19.129], [1.828, 3.892, 23.101], [1.429, 0.604, 18.526], [5.33, 2.425, 21.706], [6.882, 7.626, 17.74], [3.579, 5.184, 23.467], [0.076, 1.307, 21.999], [3.592, 7.992, 23.527], [3.239, 6.379, 17.23], [2.913, 1.875, 16.951], [5.331, 3.894, 23.095], [7.086, 7.993, 23.525], [5.337, 7.677, 21.704], [2.8, 3.553, 15.671], [7.313, 5.622, 17.818], [8.829, 5.153, 21.52], [3.969, 9.686, 16.318], [3.989, 1.064, 19.713], [8.839, 9.145, 23.096], [8.84, 7.675, 21.712], [4.708, 3.711, 18.527], [0.381, 0.683, 16.95], [4.771, 3.324, 15.574], [0.091, 7.99, 23.533], [0.474, 3.886, 15.269], [1.613, 4.57, 19.393], [9.104, 1.023, 16.124], [7.082, 1.309, 21.995], [5.339, 9.142, 23.096], [7.103, 6.555, 19.989], [-0.254, 1.134, 19.826], [5.334, -0.1, 21.513], [7.077, 5.186, 23.473], [7.086, 6.56, 22.0], [3.583, -0.066, 23.469], [1.827, 2.421, 21.716], [8.835, -0.1, 21.509], [1.822, 5.149, 21.517], [7.419, 3.884, 19.56], [4.839, 0.437, 15.056], [8.993, 7.911, 18.348], [7.043, 9.064, 19.433], [0.08, 5.182, 23.478], [1.838, 9.143, 23.101], [7.183, 1.193, 19.945], [8.828, 2.427, 21.707], [-0.365, 3.851, 19.513], [7.743, 0.99, 12.472], [0.507, 2.62, 13.907], [1.604, 7.4, 17.522], [6.711, 7.264, 12.165], [2.905, 6.251, 12.531], [5.082, 6.681, 17.971], [3.557, 7.854, 15.738], [7.867, 8.574, 14.649], [1.154, 7.076, 14.338], [8.506, 5.188, 15.188], [5.479, 9.274, 17.506], [2.198, 2.392, 14.21], [5.576, 1.824, 15.762], [0.255, 7.65, 18.5], [8.075, 9.992, 15.579], [2.837, 9.892, 17.88], [2.246, 4.609, 17.44], [2.882, 7.022, 14.138], [0.394, 9.287, 19.182], [9.617, 4.472, 16.291], [7.236, 1.97, 15.042], [3.813, 2.279, 18.413], [8.441, 0.583, 18.032]]}, "run_times": ["melt and quench of 2 cells with the learned potential PET-MAD, 64 runs (168 atoms): 2,081 to 5,471 s each on 4 vCPUs (AMD EPYC, Intel Xeon).", "r²SCAN relaxation, 127 runs (168 atoms): 105 to 749 s each on 16 vCPUs (AMD EPYC, Intel Xeon).", "HSE06 single point, 4 runs (168 atoms): 431 to 1,491 s each on 16 vCPUs (AMD EPYC, Intel Xeon)."]}